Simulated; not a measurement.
{"material": "amorphous SiO₂/largely crystalline HfO₂ with an oxide layer of 50% B and 50% Mg", "family": "dipole layers between amorphous silica and largely crystalline hafnia", "design": {"dopant": "Mg", "codopant": "B", "share": 50}, "added_cations_1e14_per_cm2": {"B": 3.63, "Mg": 3.63}, "method": "Learned potentials made this structure. NEP89 quenched the two films, and PET-MAD relaxed them, and then, with every mass set to 25 u, melted the middle of the stack at 5000 K, held it at 3200 K for 4.5 ps, cooled it to 1400 K in 9 ps and then to 100 K, and relaxed it. r²SCAN at 500 eV (PAW, Γ point, dipole correction) then relaxed it for up to 12 steps, towards 0.12 eV/Å. Atoms tagged 0 stayed where the potentials put them, and those tagged 2 moved as one body. The undoped stacks' and crystalline oxides' values were calculated beforehand in the DFT code, with the same PAW files. A threshold shift is the vacuum step of a blank, which is the same stack with a layer of HfO₂, less this stack's.", "check_against_measurements": "This method missed its check: for six elements, differences between mean shifts were 0.32 V off, where 0.25 was allowed and predicting no change gives 0.44. That supports a large change's direction, and not its size. The other quantities are unchecked.", "limits": "There is no silicon channel, gate metal or fixed charge, and the layer was put at the interface by hand. The potentials have no explicit long-range electrostatics. PET-MAD's energies favour large dipoles more than r²SCAN's do, so it probably exaggerates differences between layers. The slab's free faces can set its gap. The melt's height is fixed by an assumed volume for each oxide, which the added thickness mostly repeats.", "note": "This is one small glass. Its step scatters from glass to glass by 0.6 to 1.2 V, depending on the layer, so only the mean of many is a prediction. A state's shares are as the DFT code divides it among the atoms, and another division would give other shares.", "zero_of_the_shifts": "The blank only adds HfO₂ to HfO₂, which should shift nothing, yet its vacuum step lies 0.26 ± 0.05 V from that of the stack with no layer, for an unknown cause. So the zero of these shifts is unsure by about that much, and those from the blank were mostly more negative than the measured ones. This layer's mean shift is negative from the blank and positive from the stack with no layer, so the calculation doesn't show which way it moves a threshold.", "threshold_shift_of_all_cells_V": {"mean": -0.23, "standard_error": 0.079, "cells": 127, "mean_from_the_stack_with_no_layer": 0.039}, "r2SCAN": {"vacuum_step_hafnia_less_silica_eV": -1.669, "slab_gap_eV": 4.105, "highest_filled_state_shares": {"O": 0.94, "Si": 0.0, "Hf": 0.03, "B": 0.02, "Mg": 0.0}, "lowest_empty_state_shares": {"O": 0.39, "Si": 0.0, "Hf": 0.6, "B": 0.0, "Mg": 0.0}, "threshold_shift_V": 0.901, "largest_force_left_eV_per_angstrom": 0.116, "dopants": {"B": {"effective_coordination_number": 2.8, "oxygen_bond_angstrom": 1.367, "share_of_its_oxygens_on_Si": 0.0, "share_of_its_oxygens_on_Hf": 0.82}, "Mg": {"effective_coordination_number": 4.39, "oxygen_bond_angstrom": 2.038, "share_of_its_oxygens_on_Si": 0.25, "share_of_its_oxygens_on_Hf": 0.75}}, "Si_O_Si_bridges": 45, "oxygens_on_one_Si": 6, "O_O_bonds": 0}, "structure_from_the_learned_potentials": {"cell_angstrom": [10.5, 10.5, 29.0], "elements": "O Si Si O O Si Si O O Si O O O O O O Si Si O O O O O Si O O O O O Si O O Si Si Si O O O O O Si O Si O O Si O Si O O O O O O Si Si Si O Si O Si O O O O O Si Si Si O O O O O Hf O O O O O Hf O Hf O Hf O O O O Hf O O O O O Hf O Hf Hf O Hf O O Hf Hf O O O O Hf O O Hf O O Hf Hf O Hf Hf O Hf Hf O O O Hf O O O O Hf O Hf O O Hf Hf O O O O O O O O O O B O B O B B O O O Mg Mg O Mg Mg", "tags": "100010010110110111110011000011111010011100101100100110011100101100100111222212212121221211222221122221211212112212211212111111212112211222111111111111111111111111", "positions_angstrom": [[1.376, 3.245, 11.178], [0.858, 0.258, 6.868], [0.683, 7.931, 6.52], [0.767, 7.976, 8.15], [7.716, 5.046, 12.234], [5.648, 7.048, 6.774], [1.409, 3.101, 6.933], [4.821, 6.036, 13.204], [6.904, 7.275, 5.722], [2.256, 0.22, 11.285], [10.422, 8.967, 12.8], [8.52, 2.298, 8.395], [3.347, 0.131, 12.458], [4.717, 4.804, 15.542], [2.857, 6.079, 8.239], [0.924, 6.6, 17.911], [1.241, 4.741, 11.799], [8.923, 3.915, 12.336], [8.94, 7.348, 11.654], [0.939, 0.666, 12.127], [10.346, 3.455, 6.674], [1.143, 9.414, 5.986], [1.488, 10.155, 14.62], [9.44, 8.861, 11.532], [4.306, 6.373, 6.118], [8.108, 4.556, 7.174], [7.948, 8.412, 7.806], [8.141, 2.042, 5.922], [8.279, 9.98, 11.614], [7.776, 2.678, 9.795], [10.229, 4.852, 12.32], [1.569, 5.725, 10.525], [4.897, 6.88, 11.825], [8.178, 8.204, 6.186], [6.895, 10.48, 10.993], [1.36, 10.481, 8.39], [1.685, 6.778, 5.992], [2.83, 1.347, 10.263], [6.388, 9.475, 9.809], [2.019, 9.321, 10.451], [8.206, 0.493, 6.476], [6.148, 6.028, 7.922], [8.727, 1.789, 14.717], [6.993, 0.261, 7.57], [2.244, 5.034, 12.999], [4.619, 9.755, 12.823], [1.627, 2.932, 8.52], [8.802, 3.104, 6.999], [10.015, 9.148, 10.044], [5.395, 8.51, 7.504], [6.852, 3.969, 9.425], [8.831, 3.042, 10.97], [4.103, 6.396, 10.529], [9.749, 0.4, 6.99], [2.838, 5.842, 6.645], [2.346, 2.841, 9.954], [7.84, 6.314, 11.165], [6.416, 7.016, 11.309], [6.639, 9.308, 8.239], [1.596, 1.596, 6.3], [0.387, 10.379, 13.469], [2.412, 4.269, 6.36], [4.357, 8.345, 12.143], [6.905, 1.45, 10.343], [9.667, 7.594, 5.996], [8.064, 9.692, 5.481], [3.001, 5.558, 9.758], [0.899, 9.18, 9.241], [7.376, 5.182, 8.491], [8.236, 5.999, 9.606], [9.553, 0.597, 14.004], [3.488, 3.997, 9.846], [4.573, 6.6, 21.708], [4.243, 8.35, 23.519], [3.094, 10.1, 23.093], [7.052, 4.85, 23.472], [7.231, 4.328, 15.587], [9.496, 8.353, 23.516], [7.094, 10.103, 21.513], [9.489, 8.017, 16.237], [0.431, 1.35, 21.986], [4.391, 8.533, 16.934], [5.687, 4.849, 21.994], [5.881, 8.289, 19.871], [3.097, 3.1, 23.09], [1.8, 4.855, 23.469], [8.927, 5.714, 16.462], [7.1, 6.594, 21.511], [9.44, 1.989, 16.168], [6.843, 10.08, 19.32], [4.57, 3.1, 21.7], [4.569, 10.103, 21.708], [9.822, 6.604, 21.703], [1.798, 1.35, 23.459], [9.495, 4.855, 23.519], [1.863, 10.195, 19.224], [8.112, 8.642, 18.732], [8.35, 6.6, 23.096], [5.686, 1.352, 21.998], [9.493, 1.346, 23.514], [8.349, 3.101, 23.101], [3.147, 1.352, 19.492], [1.845, 3.104, 21.506], [2.152, 3.126, 19.48], [7.013, 2.977, 19.349], [7.101, 3.101, 21.515], [4.569, 1.427, 15.835], [9.821, 3.104, 21.711], [2.733, 0.014, 17.374], [9.845, 1.601, 18.044], [9.815, 10.1, 21.698], [7.054, 8.35, 23.465], [3.148, 5.645, 14.634], [1.845, 10.097, 21.506], [1.85, 6.6, 21.506], [10.104, 5.028, 18.118], [7.058, 6.688, 19.345], [4.24, 1.355, 23.519], [3.037, 9.358, 15.595], [3.097, 6.599, 23.094], [0.694, 4.808, 19.852], [4.406, 1.337, 17.772], [2.27, 6.498, 19.446], [6.22, 4.851, 19.857], [3.242, 4.746, 19.664], [0.617, 1.498, 19.76], [0.436, 4.854, 21.992], [8.833, 3.502, 18.564], [1.802, 8.352, 23.463], [3.966, 6.544, 18.166], [3.174, 3.217, 17.501], [8.349, 10.1, 23.095], [7.051, 1.354, 23.474], [9.968, 8.216, 18.17], [3.119, 8.459, 19.035], [4.242, 4.846, 23.514], [0.435, 8.354, 21.988], [5.683, 8.351, 21.994], [6.758, 5.752, 17.498], [5.951, 0.001, 17.616], [8.213, 1.103, 19.024], [0.888, 3.289, 17.671], [7.63, 7.061, 14.96], [0.717, 8.391, 19.86], [5.778, 3.003, 17.773], [7.167, 1.469, 14.978], [5.81, 1.367, 19.884], [2.665, 7.48, 15.122], [2.035, 3.638, 16.845], [9.016, 6.381, 19.089], [3.93, 7.908, 17.999], [4.724, 9.594, 14.434], [7.574, 5.206, 16.518], [8.675, 7.055, 15.762], [0.129, 10.154, 17.996], [1.918, 4.475, 15.842], [8.828, 3.052, 13.672], [6.361, 5.687, 14.377], [5.849, 2.946, 15.642], [5.92, 10.498, 12.266], [6.013, 0.054, 15.6], [4.789, 4.82, 17.617]]}, "structure_after_r2SCAN": {"cell_angstrom": [10.5, 10.5, 29.0], "elements": "O Si Si O O Si Si O O Si O O O O O O Si Si O O O O O Si O O O O O Si O O Si Si Si O O O O O Si O Si O O Si O Si O O O O O O Si Si Si O Si O Si O O O O O Si Si Si O O O O O Hf O O O O O Hf O Hf O Hf O O O O Hf O O O O O Hf O Hf Hf O Hf O O Hf Hf O O O O Hf O O Hf O O Hf Hf O Hf Hf O Hf Hf O O O Hf O O O O Hf O Hf O O Hf Hf O O O O O O O O O O B O B O B B O O O Mg Mg O Mg Mg", "tags": "100010010110110111110011000011111010011100101100100110011100101100100111222212212121221211222221122221211212112212211212111111212112211222111111111111111111111111", "positions_angstrom": [[1.457, 3.273, 11.169], [0.858, 0.258, 6.868], [0.683, 7.931, 6.52], [0.767, 7.976, 8.15], [7.79, 5.1, 12.207], [5.648, 7.048, 6.774], [1.409, 3.101, 6.933], [4.895, 6.151, 13.144], [6.904, 7.275, 5.722], [2.261, 0.237, 11.24], [10.47, 9.012, 12.792], [8.52, 2.298, 8.395], [3.333, 0.151, 12.429], [4.803, 4.935, 15.481], [2.857, 6.079, 8.239], [1.011, 6.771, 17.788], [1.338, 4.766, 11.792], [9.011, 3.983, 12.289], [9.072, 7.338, 11.605], [0.94, 0.711, 12.063], [10.346, 3.455, 6.674], [1.143, 9.414, 5.986], [1.538, 10.259, 14.561], [9.481, 8.88, 11.533], [4.306, 6.373, 6.118], [8.108, 4.556, 7.174], [7.948, 8.412, 7.806], [8.141, 2.042, 5.922], [8.262, 9.928, 11.658], [7.816, 2.707, 9.794], [10.319, 4.909, 12.28], [1.691, 5.766, 10.546], [4.988, 6.957, 11.747], [8.178, 8.204, 6.186], [6.928, 10.494, 10.986], [1.36, 10.481, 8.39], [1.685, 6.778, 5.992], [2.868, 1.35, 10.225], [6.403, 9.497, 9.809], [2.028, 9.316, 10.444], [8.206, 0.493, 6.476], [6.148, 6.028, 7.922], [8.791, 1.871, 14.654], [6.993, 0.261, 7.57], [2.349, 5.033, 12.986], [4.636, 9.81, 12.751], [1.627, 2.932, 8.52], [8.802, 3.104, 6.999], [10.017, 9.22, 10.041], [5.395, 8.51, 7.504], [6.852, 3.969, 9.425], [8.898, 3.119, 10.924], [4.254, 6.379, 10.456], [9.749, 0.4, 6.99], [2.838, 5.842, 6.645], [2.393, 2.85, 9.925], [7.919, 6.359, 11.132], [6.528, 7.118, 11.306], [6.639, 9.308, 8.239], [1.596, 1.596, 6.3], [0.419, 10.443, 13.428], [2.412, 4.269, 6.36], [4.408, 8.42, 12.013], [6.994, 1.468, 10.365], [9.667, 7.594, 5.996], [8.064, 9.692, 5.481], [3.09, 5.562, 9.74], [0.899, 9.18, 9.241], [7.376, 5.182, 8.491], [8.261, 6.006, 9.576], [9.578, 0.645, 13.964], [3.546, 3.992, 9.798], [4.668, 6.776, 21.592], [4.338, 8.525, 23.403], [3.19, 10.276, 22.977], [7.147, 5.026, 23.356], [7.33, 4.466, 15.48], [9.591, 8.528, 23.4], [7.19, 10.279, 21.397], [9.569, 8.168, 16.118], [0.526, 1.526, 21.87], [4.489, 8.704, 16.863], [5.783, 5.025, 21.878], [5.971, 8.466, 19.756], [3.193, 3.275, 22.974], [1.895, 5.031, 23.353], [9.027, 5.864, 16.341], [7.196, 6.77, 21.395], [9.51, 2.091, 16.09], [6.932, 10.251, 19.207], [4.666, 3.276, 21.584], [4.664, 10.278, 21.592], [9.917, 6.779, 21.587], [1.894, 1.526, 23.343], [9.59, 5.031, 23.403], [1.943, 10.355, 19.119], [8.19, 8.807, 18.61], [8.446, 6.776, 22.98], [5.781, 1.528, 21.881], [9.588, 1.522, 23.398], [8.444, 3.277, 22.985], [3.23, 1.51, 19.396], [1.94, 3.28, 21.39], [2.239, 3.282, 19.374], [7.11, 3.144, 19.234], [7.196, 3.276, 21.398], [4.632, 1.564, 15.738], [9.916, 3.28, 21.594], [2.803, 0.16, 17.287], [9.929, 1.765, 17.968], [9.91, 10.276, 21.582], [7.149, 8.525, 23.348], [3.245, 5.767, 14.568], [1.94, 10.273, 21.39], [1.945, 6.775, 21.39], [10.204, 5.19, 17.989], [7.151, 6.86, 19.222], [4.335, 1.53, 23.402], [3.094, 9.472, 15.527], [3.192, 6.775, 22.978], [0.778, 4.982, 19.732], [4.487, 1.494, 17.672], [2.348, 6.669, 19.334], [6.314, 5.022, 19.74], [3.322, 4.901, 19.548], [0.699, 1.669, 19.67], [0.531, 5.03, 21.876], [8.92, 3.674, 18.448], [1.897, 8.528, 23.347], [4.098, 6.723, 18.121], [3.262, 3.359, 17.395], [8.444, 10.275, 22.979], [7.147, 1.53, 23.358], [10.042, 8.38, 18.051], [3.205, 8.631, 18.961], [4.337, 5.022, 23.397], [0.53, 8.529, 21.872], [5.779, 8.527, 21.878], [6.861, 5.91, 17.378], [6.046, 0.174, 17.509], [8.301, 1.275, 18.945], [0.973, 3.421, 17.574], [7.733, 7.185, 14.824], [0.795, 8.544, 19.744], [5.872, 3.162, 17.669], [7.224, 1.597, 14.895], [5.894, 1.538, 19.772], [2.746, 7.597, 15.062], [2.118, 3.786, 16.76], [9.104, 6.546, 18.963], [4.041, 8.087, 17.938], [4.769, 9.666, 14.358], [7.672, 5.363, 16.399], [8.776, 7.195, 15.63], [0.197, 10.318, 17.915], [1.984, 4.656, 15.785], [8.936, 3.122, 13.616], [6.472, 5.798, 14.256], [5.922, 3.092, 15.554], [5.915, 10.595, 12.222], [6.06, 0.187, 15.488], [4.893, 4.99, 17.54]]}, "run_times": ["melt and quench of 2 cells with the learned potential PET-MAD, 64 runs (162 atoms): 2,674 to 4,575 s each on 4 vCPUs (AMD EPYC, Intel Xeon).", "r²SCAN relaxation, 128 runs (162 atoms): 99 to 1,332 s each on 16 vCPUs (AMD EPYC, Intel Xeon).", "HSE06 single point, 4 runs (162 atoms): 365 to 832 s each on 16 vCPUs (AMD EPYC, Intel Xeon)."]}